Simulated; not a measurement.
{"formula": "ScPt2Cu", "space_group": "P4/mmm", "property": "optical response and colour of a metal", "method": {"name": "r²SCAN", "program": "dft", "known_error": "In our tests on 21 metals, its reflectance near 633 nm missed the measured one by 4 percentage points in the median, but by 19 to 28 in copper, TiN and AuAl₂, and in an earlier test by 38 in VN."}, "notes": ["The spectrum is that of independent particles, without local fields or spin–orbit coupling. The free electrons' damping isn't calculated, but taken as 0.1 eV. The transitions between bands are smeared by 0.1 eV, and their lifetimes, which would smooth peaks and dips, are left out.", "A reflectance is a flat surface's at normal incidence, and the colour is that of its mirror reflection in daylight. They and ε are means over polarisations. The film is free-standing and has that mean ε, and the sunlight is AM1.5G. The sphere is far smaller than the wavelength, and a value for a range is a mean over photon energy.", "r²SCAN puts the filled d bands of Cu too high, so any transitions from them begin too low, in a true metal by some tenths of an eV.", "The lowest plasmon is taken as the first energy at which ε₁ rises through zero with an ε₂ under 2, or under 5 if that zero is sharp. The strongest peak of energy loss can lie far higher. Over 8 eV ε₁ often grazes zero, so the plasmon can be many eV wide, and another zero could have counted. Its energy hasn't been tested against measurement."], "structure": {"cell": {"a": 4.022, "c": 3.724}, "sites": [["Sc", "1a", 0, 0, 0], ["Pt", "2e", 0, 0.5, 0.5], ["Cu", "1c", 0.5, 0.5, 0]], "relaxed_in": "r²SCAN", "starting_structure": "a calculated one from the Open Quantum Materials Database"}, "values": {"unscreened_plasma_energy_of_free_electrons_eV": 3.36, "least_unscreened_plasma_energy_over_polarisations_eV": 3.16, "polarisation_of_plasmon_and_onset": "along c", "lowest_plasmon_eV": 12.94, "interband_onset_eV": null, "reflectance_percent": {"450 nm": 61, "550 nm": 60, "633 nm": 64, "650 nm": 64}, "permittivity_at_633_nm": {"ε1": -1.0, "ε2": 37}, "interband_ε2": {"0.5 eV": 5.2, "0.75 eV": 11, "1 eV": 16, "1.25 eV": 27, "1.5 eV": 46, "2 eV": 35, "3 eV": 20, "5 eV": 8.7}, "plasmonic_quality_−ε1/ε2_at_633_nm": 0.03, "colour_CIELAB": {"L*": 82, "a*": 2, "b*": 0, "C*": 2}, "sunlight_absorbed_by_an_opaque_piece_percent": 41, "daylight_through_a_10_nm_film_percent": 13, "width_of_hyperbolic_range_eV": 0.0, "absorption_of_a_small_sphere_in_water_um2_per_um3": {"400 to 700 nm": 9.6, "700 to 1350 nm": 1.8}, "mean_interband_ε2_from_800_to_2500_nm": 21}, "ground_state": {"method": "r²SCAN", "program": "dft", "energy_above_hull_meV_per_atom": 0, "magnetic_order": "none"}, "notes_on_the_results": {"notes": ["The free electrons' plasma energy is 3.36 eV (3.2 across c and 3.7 along c). The plasmon is given for light polarised along c, where the crystal conducts best. That polarisation's ε₁ first rises through zero at 0.57 eV, but with an ε₂ of 16 that is too damped to count as a plasmon. The lowest zero that is sharp, or has little loss, is the plasmon at 12.94 eV.", "Up to 8 eV, the mean ε₂ of the transitions between bands has a local peak of 59 at 1.7 eV. For light polarised along c, the ε₂ of the transitions between bands is already over 1 at 0.3 eV, the lowest energy that is looked at, so no onset is given. A clear window, in which it stays under 1 just above the plasmon, is looked for only where the plasmon lies under 5 eV.", "At 633 nm, by axis, ε is −2.1 + 38i across c and 1.2 + 37i along c.", "The absorption of a small sphere of it in water has no strong, clear peak between 0.5 and 5 eV, but rises to 62 μm² per μm³ by 5 eV. The sphere's plasmon needs ε₁ near −3.5 and a small ε₂.", "From 2.43 eV to 2.82 eV, ε₁ is negative for one polarisation and positive for another, and that is the widest of several such stretches. But to count as hyperbolic it has to be larger in size than ε₂ in both, and no such range is 0.05 eV wide. Within that stretch it comes nearest at 2.64 eV, where ε is −7.3 + 27i across c and 6.1 + 22i along c."]}, "run_times": {"this_property": ["r²SCAN single point with independent-particle optics (4 atoms, 972 k-points, 35 empty bands): 8.1 min on 4 vCPUs (AMD EPYC)."]}}